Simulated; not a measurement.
{"formula": "Au3GeSb", "space_group": "C2/m", "property": "electric field gradients and quadrupole couplings", "method": {"name": "r²SCAN", "program": "dft", "known_error": "These runs use's own PAW data, which differ from the ground state's."}, "notes": ["The gradients are for atoms at rest. Vzz is the tensor's principal value of largest size. A coupling is the size of eQVzz/h, for the isotope's tabulated quadrupole moment Q (Stone, IAEA, INDC(NDS)-0833, 2021). A site's number counts its element's sites in the structure's order.", "Spin–orbit coupling is left out, which can move the gradients at and beside Au and Sb. In our tests it moved some heavy elements' by next to nothing, and Bi's in Bi₂Se₃ by over half."], "caution": "Some of these results are doubtful; see the notes after them.", "structure": {"cell": {"a": 13.22, "b": 4.457, "c": 7.631, "beta": 105.92}, "sites": [["Au", "4i", 0.0885, 0, 0.1491], ["Au", "4i", 0.1866, 0, 0.5234], ["Au", "4i", 0.3849, 0, 0.0632], ["Ge", "4i", 0.1931, 0, 0.8576], ["Sb", "4i", 0.4322, 0, 0.6294]], "relaxed_in": "r²SCAN", "starting_structure": "a calculated one from the Alexandria database"}, "values": {"sites": {"Au1": {"Vzz_1e21_V_per_m2": -12.8, "asymmetry": 0.97, "Vzz_axis": "towards a neighbouring Au", "isotope": "197Au", "quadrupole_coupling_size_MHz": 170, "highest_NQR_line_MHz": 97.2}, "Au2": {"Vzz_1e21_V_per_m2": 11.2, "asymmetry": 0.98, "isotope": "197Au", "quadrupole_coupling_size_MHz": 148, "highest_NQR_line_MHz": 85.0}, "Au3": {"Vzz_1e21_V_per_m2": 12.6, "asymmetry": 0.64, "Vzz_axis": "at 62° to its shortest bond (to Ge)", "isotope": "197Au", "quadrupole_coupling_size_MHz": 167, "highest_NQR_line_MHz": 88.8}, "Ge": {"Vzz_1e21_V_per_m2": -5.05, "asymmetry": 0.06, "isotope": "73Ge", "quadrupole_coupling_size_MHz": 24.0, "highest_NQR_line_MHz": 3.99}, "Sb": {"Vzz_1e21_V_per_m2": 9.43, "asymmetry": 0.87, "isotope": "121Sb", "quadrupole_coupling_size_MHz": 124, "highest_NQR_line_MHz": 33.4}}}, "ground_state": {"method": "r²SCAN", "program": "dft", "energy_above_hull_meV_per_atom": 87, "magnetic_order": "none"}, "notes_on_the_results": {"notes": ["By Löwdin's projections in the DFT code, Au1's d orbitals hold 9.72 electrons, and dxy + dx²−y² − (dxz + dyz)/2 − dz² is +0.03, with z along the axis of Vzz; Au2's d orbitals hold 9.68 electrons, and dxy + dx²−y² − (dxz + dyz)/2 − dz² is −0.04, with z along the axis of Vzz; Au3's d orbitals hold 9.60 electrons, and dxy + dx²−y² − (dxz + dyz)/2 − dz² is −0.09, with z along the axis of Vzz. These counts move charge from anions to cations, so they compare only between sites with like neighbours, and to about 0.03 electron. A positive imbalance makes Vzz more positive, but uneven p orbitals, which aren't counted, often outweigh it.", "The gradient at Au1, Au2 and Au3 is less sure than the known error says. Those of linear gold(I) were 11 to 38% too small, and those of square-planar gold(III) up to 1.9 mm/s off, most of all where the measured one is near zero.", "At Ge and Sb, a coarser mesh of k-points may change the gradient by up to a quarter, or by 0.04 × 10²¹ V/m² where it is small.", "Where the asymmetry is near 1, Vzz's sign and axis say little.", "The remaining notes are on the crystal's structure and ground state.", "The crystal's relaxation began in space group P-1 with 10 atoms in the primitive cell, and ended within 0.03 Å of the higher symmetry of space group C2/m."]}, "run_times": {"this_property": ["r²SCAN single point with electric field gradients (10 atoms, 1,944 k-points): 2.9 min on 16 vCPUs (Intel Xeon).", "r²SCAN single point with electric field gradients on a coarser k-mesh as a check (10 atoms, 882 k-points): 2.5 min on 16 vCPUs (Intel Xeon).", "r²SCAN single point (10 atoms, 462 k-points): 31 s on 16 vCPUs (AMD EPYC).", "Together these used 94 vCPU-minutes."]}}